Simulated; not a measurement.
{"series": "Hf0.5Zr0.5O2 with n Gd on cation sites, n Ga on cation sites and n anion vacancies, in a cell of 32 formula units, stress-free", "what_changes": "the number n", "about": "These values are gathered from the members' own records, and the series may have further members that aren't given here. A pair of members is compared in the methods that have both. The methods disagree on it if two put it in opposite orders, each by more than any stated margin, and it's otherwise too close to tell if one is within that margin. Signs are counted likewise. A percentage is null where the mean size is within the margin. Agreement between methods doesn't show that they're right.", "quantities": [{"quantity": "the monoclinic (P2₁/c) phase's energy over the polar phase's, in meV per formula unit", "methods_and_checks": ["DFT, from structures that the learned potential PET-MAD proposed. Each semilocal functional has its own relaxations, and any other method is a single point on those of r²SCAN+rVV10. The nearest checks against measurements follow, for r²SCAN+rVV10. The tetragonal phase's energy over the monoclinic's at 0 K, against the heats of that change in hot HfO2 and ZrO2: 28% too high on 2 values (mark 30%); the change is 98% off. This missed our marks. Whether the dopants with which one lab found a high remanent polarisation (Y, La, Sr, Ba, Nd, Sm and Er) favour polar over monoclinic HfO2, at 6.25%, more than those with a low one (Al, Ga, In, Mg, Co and Ni): 42 of 42 pairs go the right way. This met our marks. The order within either group wasn't tested. Which way HfO2's phases move with more Y, Sr, Ba, Mg or Ce, against experiment: 5 of 6 go the right way. This met our marks. The wrong one is Mg's."], "members": [{"member": "n = 0 (Hf16Zr16O64)", "r²SCAN+rVV10": -38.9, "r²SCAN": -55.7, "PBEsol": -56.4, "LDA": -44.2, "HSE06": -65.6}, {"member": "n = 1 (Hf15Zr15GdGaO63)", "r²SCAN+rVV10": -30.6, "r²SCAN": -46.9, "PBEsol": -47.7, "LDA": -34.8, "HSE06": -57.4}, {"member": "n = 2 (Hf14Zr14Gd2Ga2O62)", "r²SCAN": -36.2, "PBEsol": -35.9, "LDA": -23.7, "HSE06": -46.8}]}, {"quantity": "the tetragonal (P4₂/nmc) phase's energy over the polar phase's, in meV per formula unit", "methods_and_checks": ["DFT, from structures that the learned potential PET-MAD proposed. Each semilocal functional has its own relaxations, and any other method is a single point on those of r²SCAN+rVV10. The nearest checks against measurements follow, for r²SCAN+rVV10. The tetragonal phase's energy over the monoclinic's at 0 K, against the heats of that change in hot HfO2 and ZrO2: 28% too high on 2 values (mark 30%); the change is 98% off. This missed our marks. Whether the dopants with which one lab found a high remanent polarisation (Y, La, Sr, Ba, Nd, Sm and Er) favour polar over monoclinic HfO2, at 6.25%, more than those with a low one (Al, Ga, In, Mg, Co and Ni): 42 of 42 pairs go the right way. This met our marks. The order within either group wasn't tested. Which way HfO2's phases move with more Y, Sr, Ba, Mg or Ce, against experiment: 5 of 6 go the right way. This met our marks. The wrong one is Mg's."], "members": [{"member": "n = 0 (Hf16Zr16O64)", "r²SCAN+rVV10": 53.9, "r²SCAN": 56.4, "PBEsol": 50.5, "LDA": 39.2, "HSE06": 54.2}, {"member": "n = 1 (Hf15Zr15GdGaO63)", "r²SCAN+rVV10": 13.1, "r²SCAN": 14.8, "PBEsol": 12.8, "LDA": 2.9, "HSE06": 13.7}, {"member": "n = 2 (Hf14Zr14Gd2Ga2O62)", "r²SCAN": -16.2, "PBEsol": -20.9, "LDA": -35.5, "HSE06": -17.1}]}, {"quantity": "the polar phase's gap, in eV", "methods_and_checks": ["DFT, from structures that the learned potential PET-MAD proposed. Each semilocal functional has its own relaxations, and any other method is a single point on those of r²SCAN+rVV10. The gap counts a defect's level. The nearest checks against measurements follow. The HSE06 gap, against a film of Hf0.5Zr0.5O2: 6% too high on 1 value (mark 10%). This met our marks."], "members": [{"member": "n = 0 (Hf16Zr16O64)", "r²SCAN+rVV10": 4.58, "r²SCAN": 4.58, "PBEsol": 4.03, "LDA": 4.05, "HSE06": 5.72}, {"member": "n = 1 (Hf15Zr15GdGaO63)", "r²SCAN+rVV10": 3.99, "r²SCAN": 4.02, "PBEsol": 3.55, "LDA": 3.56, "HSE06": 5.1}, {"member": "n = 2 (Hf14Zr14Gd2Ga2O62)", "r²SCAN+rVV10": 4.21, "r²SCAN": 4.25, "PBEsol": 3.72, "LDA": 3.71, "HSE06": 5.33}], "agreement": {"margin": 0.03, "all methods": {"on_each_member's_sign": {"agree": 3, "disagree": 0}, "on_each_pair's_order": {"agree": 3, "disagree": 0}}, "r²SCAN against r²SCAN+rVV10": {"on_each_member's_sign": {"agree": 3, "disagree": 0}, "on_each_pair's_order": {"agree": 3, "disagree": 0}, "mean_difference": 0.0233, "mean_absolute_difference_as_percent_of_the_mean_size": 0.5, "mean_absolute_difference_in_changes_between_members_as_percent_of_their_mean_size": 6.8}, "PBEsol against r²SCAN+rVV10": {"on_each_member's_sign": {"agree": 3, "disagree": 0}, "on_each_pair's_order": {"agree": 3, "disagree": 0}, "mean_difference": -0.493, "mean_absolute_difference_as_percent_of_the_mean_size": 11.6, "mean_absolute_difference_in_changes_between_members_as_percent_of_their_mean_size": 18.6}, "LDA against r²SCAN+rVV10": {"on_each_member's_sign": {"agree": 3, "disagree": 0}, "on_each_pair's_order": {"agree": 3, "disagree": 0}, "mean_difference": -0.487, "mean_absolute_difference_as_percent_of_the_mean_size": 11.4, "mean_absolute_difference_in_changes_between_members_as_percent_of_their_mean_size": 16.9}, "HSE06 against r²SCAN+rVV10": {"on_each_member's_sign": {"agree": 3, "disagree": 0}, "on_each_pair's_order": {"agree": 3, "disagree": 0}, "mean_difference": 1.12, "mean_absolute_difference_as_percent_of_the_mean_size": 26.4, "mean_absolute_difference_in_changes_between_members_as_percent_of_their_mean_size": 5.1}}}, {"quantity": "the barrier to uniform reversal by the tetragonal structure, in meV per formula unit", "methods_and_checks": ["DFT, from structures that the learned potential PET-MAD proposed. Each semilocal functional has its own relaxations, and any other method is a single point on those of r²SCAN+rVV10. A barrier is its top over the starting state, so it leaves out the larger climb from any lower structure on the way. Barriers have no measured values. The nearest checks against measurements follow, for r²SCAN+rVV10. The steepest slope of a uniform reversal's energy against its polarisation, on the route where it's least, against the coercive fields along c of (111) HfO2 films with Ce, Y or Zr: 7.7 times as large on 5 values (mark 50%). This missed our marks. Films switch by nuclei and moving walls."], "members": [{"member": "n = 0 (Hf16Zr16O64)", "r²SCAN+rVV10": 62.2, "r²SCAN": 61.1, "PBEsol": 59.2, "LDA": 56.9, "HSE06": 59.4}, {"member": "n = 1 (Hf15Zr15GdGaO63)", "note": "Its own record lists a doubt. In LDA the band by the tetragonal structure settled on another way than in r²SCAN+rVV10, so its top (40.1 meV per formula unit) isn't counted as this route's barrier.", "r²SCAN+rVV10": 38.9, "r²SCAN": 38.6, "PBEsol": 41.8, "HSE06": 36.3}, {"member": "n = 2 (Hf14Zr14Gd2Ga2O62)", "note": "No value, as the reversed state relaxed to a structure nearer to the tetragonal phase."}], "agreement": {"margin": 2.0, "all methods": {"on_each_member's_sign": {"agree": 2, "disagree": 0}, "on_each_pair's_order": {"agree": 1, "disagree": 0}}, "r²SCAN against r²SCAN+rVV10": {"on_each_member's_sign": {"agree": 2, "disagree": 0}, "on_each_pair's_order": {"agree": 1, "disagree": 0}, "mean_difference": -0.7, "mean_absolute_difference_as_percent_of_the_mean_size": 1.4, "mean_absolute_difference_in_changes_between_members_as_percent_of_their_mean_size": 3.4}, "PBEsol against r²SCAN+rVV10": {"on_each_member's_sign": {"agree": 2, "disagree": 0}, "on_each_pair's_order": {"agree": 1, "disagree": 0}, "mean_difference": -0.05, "mean_absolute_difference_as_percent_of_the_mean_size": 5.8, "mean_absolute_difference_in_changes_between_members_as_percent_of_their_mean_size": 25.3}, "HSE06 against r²SCAN+rVV10": {"on_each_member's_sign": {"agree": 2, "disagree": 0}, "on_each_pair's_order": {"agree": 1, "disagree": 0}, "mean_difference": -2.7, "mean_absolute_difference_as_percent_of_the_mean_size": 5.3, "mean_absolute_difference_in_changes_between_members_as_percent_of_their_mean_size": 0.9}}}, {"quantity": "the barrier to uniform reversal across the cation planes, in meV per formula unit", "methods_and_checks": ["DFT, from structures that the learned potential PET-MAD proposed. Each semilocal functional has its own relaxations, and any other method is a single point on those of r²SCAN+rVV10. A barrier is its top over the starting state, so it leaves out the larger climb from any lower structure on the way. Barriers have no measured values. The nearest checks against measurements follow, for r²SCAN+rVV10. The steepest slope of a uniform reversal's energy against its polarisation, on the route where it's least, against the coercive fields along c of (111) HfO2 films with Ce, Y or Zr: 7.7 times as large on 5 values (mark 50%). This missed our marks. Films switch by nuclei and moving walls."], "members": [{"member": "n = 0 (Hf16Zr16O64)", "r²SCAN+rVV10": 148.2, "r²SCAN": 161.8, "PBEsol": 152.4, "LDA": 148.3, "HSE06": 181.5}, {"member": "n = 1 (Hf15Zr15GdGaO63)", "r²SCAN+rVV10": 134.3, "r²SCAN": 146.7, "PBEsol": 136.0, "LDA": 132.1, "HSE06": 164.4}, {"member": "n = 2 (Hf14Zr14Gd2Ga2O62)", "note": "Its own record lists a doubt. On the route across the cation planes, in r²SCAN+rVV10, r²SCAN, PBEsol and LDA, an atom ends on another site than its own, as when it fills a vacancy. That hop is part of the route's energies and of the charge that it moves.", "r²SCAN+rVV10": 152.4, "r²SCAN": 167.5, "PBEsol": 152.9, "LDA": 145.9, "HSE06": 186.3}], "agreement": {"margin": 2.0, "all methods": {"on_each_member's_sign": {"agree": 3, "disagree": 0}, "on_each_pair's_order": {"agree": 2, "disagree": 1}}, "r²SCAN against r²SCAN+rVV10": {"on_each_member's_sign": {"agree": 3, "disagree": 0}, "on_each_pair's_order": {"agree": 3, "disagree": 0}, "mean_difference": 13.7, "mean_absolute_difference_as_percent_of_the_mean_size": 9.5, "mean_absolute_difference_in_changes_between_members_as_percent_of_their_mean_size": 14.9}, "PBEsol against r²SCAN+rVV10": {"on_each_member's_sign": {"agree": 3, "disagree": 0}, "on_each_pair's_order": {"agree": 2, "disagree": 0, "too_close_to_tell": 1}, "mean_difference": 2.13, "mean_absolute_difference_as_percent_of_the_mean_size": 1.5, "mean_absolute_difference_in_changes_between_members_as_percent_of_their_mean_size": 20.4}, "LDA against r²SCAN+rVV10": {"on_each_member's_sign": {"agree": 3, "disagree": 0}, "on_each_pair's_order": {"agree": 2, "disagree": 1}, "mean_difference": -2.87, "mean_absolute_difference_as_percent_of_the_mean_size": 2.0, "mean_absolute_difference_in_changes_between_members_as_percent_of_their_mean_size": 36.5}, "HSE06 against r²SCAN+rVV10": {"on_each_member's_sign": {"agree": 3, "disagree": 0}, "on_each_pair's_order": {"agree": 3, "disagree": 0}, "mean_difference": 32.4, "mean_absolute_difference_as_percent_of_the_mean_size": 22.4, "mean_absolute_difference_in_changes_between_members_as_percent_of_their_mean_size": 21.0}}}, {"quantity": "the barrier on the lowest free path found, in meV per formula unit", "methods_and_checks": ["DFT, from structures that the learned potential PET-MAD proposed. Each semilocal functional has its own relaxations, and any other method is a single point on those of r²SCAN+rVV10. A barrier is its top over the starting state, so it leaves out the larger climb from any lower structure on the way. On a free path the rows of atoms needn't reverse in step, so its barrier depends on the cell's size. The main method is r²SCAN+rVV10. The other methods have only the saddle that is highest in the main one. Barriers have no measured values. The nearest checks against measurements follow, for r²SCAN+rVV10. The steepest slope of a uniform reversal's energy against its polarisation, on the route where it's least, against the coercive fields along c of (111) HfO2 films with Ce, Y or Zr: 7.7 times as large on 5 values (mark 50%). This missed our marks. Films switch by nuclei and moving walls."], "members": [{"member": "n = 0 (Hf16Zr16O64)", "r²SCAN+rVV10": 56.8, "r²SCAN": 61.4, "PBEsol": 56.3, "LDA": 55.9}, {"member": "n = 1 (Hf15Zr15GdGaO63)", "r²SCAN+rVV10": 32.4, "r²SCAN": 32.5, "PBEsol": 31.3, "LDA": 29.0, "HSE06": 30.6}, {"member": "n = 2 (Hf14Zr14Gd2Ga2O62)", "note": "Not every route had a reversed state to search towards. The free path began as the route across the cation planes. Its own record lists a doubt. In PBEsol no saddle was found near the free path's top, so it has no value there. On the route across the cation planes, in r²SCAN+rVV10, r²SCAN, PBEsol and LDA, an atom ends on another site than its own, as when it fills a vacancy. That hop is part of the route's energies and of the charge that it moves. ", "r²SCAN": 60.4}]}, {"quantity": "the polarisation that reverses by the tetragonal structure, in μC/cm²", "methods_and_checks": ["DFT, from structures that the learned potential PET-MAD proposed. Each semilocal functional has its own relaxations, and any other method is a single point on those of r²SCAN+rVV10. The nearest checks against measurements follow, for r²SCAN+rVV10. The polarisation by the tetragonal route, against spontaneous ones inferred from Y-doped HfO2 films: 12% off on 3 values (mark 20%). This met our marks. That polarisation, against √3 times the remanent one of (111) HfO2 films with Ce, Y or Zr: 2.1 times as large on 5 values (mark 20%); the changes are 46% off; 2 of 2 go the right way. This missed our marks. A remanent value counts only the part of a film that is polar and switches."], "members": [{"member": "n = 0 (Hf16Zr16O64)", "r²SCAN+rVV10": 53.8, "r²SCAN": 52.0, "PBEsol": 54.5, "LDA": 56.7}, {"member": "n = 1 (Hf15Zr15GdGaO63)", "r²SCAN+rVV10": 47.5, "r²SCAN": 45.7, "PBEsol": 48.3, "LDA": 49.6}, {"member": "n = 2 (Hf14Zr14Gd2Ga2O62)", "note": "No value, as the reversed state relaxed to a structure nearer to the tetragonal phase."}], "agreement": {"margin": 0.3, "all methods": {"on_each_member's_sign": {"agree": 2, "disagree": 0}, "on_each_pair's_order": {"agree": 1, "disagree": 0}}, "r²SCAN against r²SCAN+rVV10": {"on_each_member's_sign": {"agree": 2, "disagree": 0}, "on_each_pair's_order": {"agree": 1, "disagree": 0}, "mean_difference": -1.8, "mean_absolute_difference_as_percent_of_the_mean_size": 3.6, "mean_absolute_difference_in_changes_between_members_as_percent_of_their_mean_size": 0.0}, "PBEsol against r²SCAN+rVV10": {"on_each_member's_sign": {"agree": 2, "disagree": 0}, "on_each_pair's_order": {"agree": 1, "disagree": 0}, "mean_difference": 0.75, "mean_absolute_difference_as_percent_of_the_mean_size": 1.5, "mean_absolute_difference_in_changes_between_members_as_percent_of_their_mean_size": 1.6}, "LDA against r²SCAN+rVV10": {"on_each_member's_sign": {"agree": 2, "disagree": 0}, "on_each_pair's_order": {"agree": 1, "disagree": 0}, "mean_difference": 2.5, "mean_absolute_difference_as_percent_of_the_mean_size": 4.9, "mean_absolute_difference_in_changes_between_members_as_percent_of_their_mean_size": 12.7}}}, {"quantity": "the polarisation that reverses across the cation planes, in μC/cm²", "methods_and_checks": ["DFT, from structures that the learned potential PET-MAD proposed. Each semilocal functional has its own relaxations, and any other method is a single point on those of r²SCAN+rVV10. The nearest checks against measurements follow, for r²SCAN+rVV10. The polarisation by the tetragonal route, against spontaneous ones inferred from Y-doped HfO2 films: 12% off on 3 values (mark 20%). This met our marks. That polarisation, against √3 times the remanent one of (111) HfO2 films with Ce, Y or Zr: 2.1 times as large on 5 values (mark 20%); the changes are 46% off; 2 of 2 go the right way. This missed our marks. A remanent value counts only the part of a film that is polar and switches."], "members": [{"member": "n = 0 (Hf16Zr16O64)", "r²SCAN+rVV10": 67.3, "r²SCAN": 68.5, "PBEsol": 67.0, "LDA": 66.7}, {"member": "n = 1 (Hf15Zr15GdGaO63)", "r²SCAN+rVV10": 68.0, "r²SCAN": 69.2, "PBEsol": 67.6, "LDA": 67.7}, {"member": "n = 2 (Hf14Zr14Gd2Ga2O62)", "note": "Its own record lists a doubt. On the route across the cation planes, in r²SCAN+rVV10, r²SCAN, PBEsol and LDA, an atom ends on another site than its own, as when it fills a vacancy. That hop is part of the route's energies and of the charge that it moves.", "r²SCAN+rVV10": 71.0, "r²SCAN": 72.0, "PBEsol": 70.7, "LDA": 71.9}], "agreement": {"margin": 0.3, "all methods": {"on_each_member's_sign": {"agree": 3, "disagree": 0}, "on_each_pair's_order": {"agree": 3, "disagree": 0}}, "r²SCAN against r²SCAN+rVV10": {"on_each_member's_sign": {"agree": 3, "disagree": 0}, "on_each_pair's_order": {"agree": 3, "disagree": 0}, "mean_difference": 1.13, "mean_absolute_difference_as_percent_of_the_mean_size": 1.6, "mean_absolute_difference_in_changes_between_members_as_percent_of_their_mean_size": 5.4}, "PBEsol against r²SCAN+rVV10": {"on_each_member's_sign": {"agree": 3, "disagree": 0}, "on_each_pair's_order": {"agree": 3, "disagree": 0}, "mean_difference": -0.333, "mean_absolute_difference_as_percent_of_the_mean_size": 0.5, "mean_absolute_difference_in_changes_between_members_as_percent_of_their_mean_size": 2.7}, "LDA against r²SCAN+rVV10": {"on_each_member's_sign": {"agree": 3, "disagree": 0}, "on_each_pair's_order": {"agree": 3, "disagree": 0}, "mean_difference": 0.0, "mean_absolute_difference_as_percent_of_the_mean_size": 0.9, "mean_absolute_difference_in_changes_between_members_as_percent_of_their_mean_size": 40.5}}}]}